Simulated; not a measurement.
{"formula": "ZnPdF6", "space_group": "R-3", "property": "quasiparticle band gap", "method": {"name": "G₀W₀ from r²SCAN, without phonons or spin–orbit coupling, but for the values that name the coupling", "program": "dft", "known_error": "In our tests on nine compounds of Fe, Co, Ni, Ru or Pt without moments, whose gaps are under 3 eV, G₀W₀ from r²SCAN missed the measured gap by 0.25 eV on average, and was usually too wide."}, "notes": ["G₀W₀ from r²SCAN falls short by 0.4 eV in AgI, 0.5 in ZnO and, at worst, 1.35 in CdF₂.", "For the gap with spin–orbit coupling, each band edge is moved as the coupling moves it in r²SCAN.", "Excitons absorb light below this gap: in our calculations on halides by 0.1 eV in a network with a narrow gap, as in PbI₂, and by 0.5 to 2.3 eV where the gap is wide or the complexes are separate, as in NaCl, LiF and Cs₂TiBr₆.", "The DFT code gives the quasiparticle levels, and our own scripts extrapolate them in plane waves and k-points and interpolate them onto a denser mesh of k-points.", "Coordinates of k are in the reciprocal axes of the conventional cell."], "caution": "Some of these results are doubtful; see the notes after them.", "structure": {"cell": {"a": 4.954, "c": 13.646}, "sites": [["Zn", "3a", 0, 0, 0], ["Pd", "3b", 0, 0, 0.5], ["F", "18f", 0.0102, 0.3594, 0.2485]], "relaxed_in": "r²SCAN", "starting_structure": "a measured one from the Crystallography Open Database"}, "values": {"band_gap_eV": 4.57, "gap_type": "direct, or nearly so", "valence_top_at": "zone-boundary point k = (0, 0.5, 1)", "conduction_bottom_at": "zone-boundary point k = (0, 0.5, 1)", "least_direct_gap_eV": 4.57, "numerical_error_eV": 0.07, "quasiparticle_weight_at_valence_top": 0.72, "quasiparticle_weight_at_conduction_bottom": 0.73, "gap_between_the_same_states_in_r²SCAN_eV": 2.16, "gap_between_the_same_states_with_bare_exchange_eV": 13.8, "band_gap_with_spin_orbit_eV": 4.57, "least_direct_gap_with_spin_orbit_eV": 4.57}, "ground_state": {"method": "r²SCAN", "program": "dft", "energy_above_hull_meV_per_atom": 0, "band_gap_eV": 2.16, "magnetic_order": "none"}, "notes_on_the_results": {"notes": ["Other k-points, in another valley or along a flat band, lie so near an edge in energy that whether the gap is direct is too close to tell. Taken at face value, the valence band is 0.02 eV lower at a point near k = (0.33, −0.27, 1) than at the zone-boundary point k = (0, 0.5, 1).", "On 64 k-points, with the screening and the empty bands cut off at 100 eV, G₀W₀'s gap is an unconverged 4.43 eV. Extrapolating the mesh, from 27 and 64 points, changes that by −0.01 eV. Extrapolating the basis, by runs with harder PAW files and cutoffs of up to 260 eV on a coarser mesh, and by a remainder that is fitted to higher cutoffs in small cells, changes it by +0.15 eV. The numerical error is about ±0.07 eV, mostly from the basis.", "G₀W₀ more than doubles r²SCAN's gap, so it depends more than usual on that start. In our tests on 14 such crystals, a start from HSE06 gave 0.1 to 1.3 eV more, with a median of 0.45.", "Spin–orbit coupling changes r²SCAN's gap by under 0.02 eV."]}, "run_times": {"this_property": ["G₀W₀@r²SCAN quasiparticle energies with their ground state, 6 runs (8 atoms): from 10 s (2×2×2 k-mesh, 255 bands, 100 eV screening cutoff) to 35 s (2×2×2 k-mesh, 960 bands, 260 eV screening cutoff) on 4 vCPUs (AMD EPYC), summing to 1.8 min.", "r²SCAN single point with band energies (8 atoms, 100 k-points, bands at 15 k-points): 6 s on 4 vCPUs (AMD EPYC).", "r²SCAN+SOC single point with band energies (8 atoms, 100 k-points, with a search for the band edges over many further k-points): 8 s on 16 vCPUs (AMD EPYC).", "Together these used 9.9 vCPU-minutes."]}}